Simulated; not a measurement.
{"formula": "Sr2Cu4ZnGe3", "space_group": "P-4m2", "property": "Bader charges", "method": {"name": "r²SCAN, with Bader's analysis of the density", "program": "our DFT code", "known_error": "In our tests on over 100 crystals, our DFT code's and VASP's mean charges of an element differed by 0.01 e in the median, and by about 0.3 e at most, in perchlorates, where our DFT code's match a calculation with all the electrons."}, "notes": ["Sites are numbered by element in the order of the structure's list, and are given only where an element's atoms differ by 0.05 e or more.", "A Bader charge is not an oxidation state: in a salt it's usually smaller, and in an alloy it also counts how the atoms share the space.", "Our own script averages the atoms' charges, and gives any maximum of the density on a bond between two like atoms of a non-metal or metalloid to those atoms.", "Electrons between the atoms, as in an electride, count as an atom's unless the density has a maximum there."], "values": {"mean_charges_e": {"Sr": 1.37, "Cu": -0.28, "Zn": 0.05, "Ge": -0.55}, "charges_of_unlike_sites_e": {"Cu1": -0.17, "Cu2": -0.17, "Cu3": -0.4, "Ge1": -0.47, "Ge2": -0.59}, "mean_basin_volumes_Å3": {"Sr": 17.9, "Cu": 16.4, "Zn": 16.6, "Ge": 21.7}}, "structure": {"cell": {"a": 4.26, "c": 10.084}, "sites": [["Sr", "2g", 0, 0.5, 0.245], ["Cu", "1a", 0, 0, 0], ["Cu", "1b", 0.5, 0.5, 0], ["Cu", "2g", 0, 0.5, 0.6272], ["Zn", "1c", 0.5, 0.5, 0.5], ["Ge", "1d", 0, 0, 0.5], ["Ge", "2g", 0, 0.5, 0.8732]], "relaxed_in": "r²SCAN", "starting_structure": "a calculated one from the Alexandria database"}, "ground_state": {"method": "r²SCAN", "program": "our DFT code", "energy_above_hull_meV_per_atom": 61, "magnetic_order": "none"}, "run_times": {"this_property": ["Our DFT code, r²SCAN single point with Bader charges (10 atoms, 486 k-points): 50 s on 4 vCPUs (AMD EPYC)."]}}